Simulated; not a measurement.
{"formula": "Mg2Ni4C", "space_group": "I4_1/amd", "property": "electric field gradients and quadrupole couplings", "method": {"name": "r²SCAN", "program": "our DFT code", "known_error": "In our tests on 74 crystals, 83 quadrupole couplings of various elements lay typically 10% from the measured ones, and within 25% four times in five, though small ones can be far off."}, "notes": ["The gradients are for atoms at rest. Vzz is the tensor's principal value of largest size. A coupling is the size of eQVzz/h, for the isotope's tabulated quadrupole moment Q (Stone, IAEA, INDC(NDS)-0833, 2021). A site's number counts its element's sites in the structure's order."], "caution": "Some of these results are doubtful; see the notes after them.", "values": {"sites": {"Mg": {"Vzz_1e21_V_per_m2": -0.72, "asymmetry": 0.07, "Vzz_axis": "at right angles to c", "isotope": "25Mg", "quadrupole_coupling_size_MHz": 3.47, "highest_NQR_line_MHz": 1.04}, "Ni1": {"Vzz_1e21_V_per_m2": 1.6, "asymmetry": 0.17, "isotope": "61Ni", "quadrupole_coupling_size_MHz": 6.25, "highest_NQR_line_MHz": 3.14}, "Ni2": {"Vzz_1e21_V_per_m2": 2.43, "asymmetry": 0.05, "isotope": "61Ni", "quadrupole_coupling_size_MHz": 9.52, "highest_NQR_line_MHz": 4.76}, "C": {"Vzz_1e21_V_per_m2": 0.06, "asymmetry": 0.0}}}, "structure": {"origin_choice": 2, "cell": {"a": 3.8, "c": 22.467}, "sites": [["Mg", "8e", 0, 0.25, 0.2952], ["Ni", "8e", 0, 0.25, 0.1229], ["Ni", "8e", 0, 0.25, 0.7919], ["C", "4a", 0, 0.75, 0.125]], "relaxed_in": "r²SCAN", "starting_structure": "a calculated one, made by putting other elements into a structure from the Materials Project or the Crystallography Open Database and relaxing it with the learned potential PET-OMat"}, "ground_state": {"method": "r²SCAN", "program": "our DFT code", "energy_above_hull_meV_per_atom": 40, "magnetic_order": "none"}, "notes_on_the_results": {"notes": ["Among the atoms of Mg, Vzz lies along 2 different directions.", "The gradient at Ni1 and Ni2 is less sure than the known error says. In our repeats of gradients over 0.3 × 10²¹ V/m² that passed our other checks, our DFT code's and VASP's sizes differed by over a quarter at 17 of 48 sites of Ni and 12 of 44 of Ir, against 4% of all others.", "At Ni1, Ni2 and C, a coarser mesh of k-points may change the gradient by up to a quarter, or by 0.04 × 10²¹ V/m² where it is small."]}, "run_times": {"this_property": ["Our DFT code, r²SCAN single point with electric field gradients (14 atoms, 1,152 k-points): 15 s on 16 vCPUs (AMD EPYC).", "Our DFT code, r²SCAN single point with electric field gradients (14 atoms, 675 k-points): 36 s on 4 vCPUs (AMD EPYC).", "Together these used 6.4 vCPU-minutes."]}}